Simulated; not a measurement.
{"step": "Ni(Me-amd)* → Ni* + Me-amd*", "abbreviations": {"Me-amd": "N,N'-dimethylacetamidinate, C4H9N2"}, "face": "Ni₂Al₃(10-11)", "about": "Part of a network of reactions for the thermal atomic layer deposition of Ni2Al3 on itself. The slab was cut from the crystal at rev-vdW-DF2's lattice (a = 4.023, c = 4.895 Å), and is 8.5 Å thick, with its lowest 56% of atoms held and Al outermost. In rev-vdW-DF2 it had the lowest surface energy of 27 endings of 9 low-index faces that aren't polar, each in its smallest cell, at chemical potentials midway between those of the film's equilibria with its two neighbouring solids. In rev-vdW-DF2's tests of this slab with Cl, CO and an adatom, a finer k-mesh than the energies' moved an energy of adsorption by up to 0.01 eV (0.9%), a wider cell (where the site was the same) by 0.01 eV (0.9%), and more held layers by 0.04 eV (2.9%), where the percentages are of those energies' mean size.", "method": "Plane-wave PAW DFT in our DFT code. rev-vdW-DF2 made the structures and vibrations, from starts that learned potentials proposed, and r²SCAN+rVV10, optB88-vdW and RPBE are single points on those structures. optB88-vdW is close kin to rev-vdW-DF2, so their agreement shows little, and RPBE has no dispersion, so it binds large fragments too weakly. A star marks what is adsorbed. Each fragment is alone in its cell on a clean face, where a film that grows is crowded and rough. Energies are electronic, with no zero-point energy unless they say so. The slab is Al60Ni30, with its lowest 50 atoms held, in a cell of 1.21 nm² by 27.5 Å, with a dipole correction. Its k-mesh is 2×2 shifted for structures and 3×3 for energies, which are extrapolated from a Gaussian smearing of 0.2 eV. Each energy had a search for lower electronic states. rev-vdW-DF2's also tested for a magnet, and the other methods have spin only where it found one. Wavenumbers are with the slab held still, so by the reduced mass the stretch of a bond to one of its atoms is too low, by up to about half where that atom is much the lighter. Reactants and products are each at their lowest found, and apart, from runs that aren't among those timed here. Atoms count as bonded within 1.22 times the sum of their covalent radii plus 0.1 Å, and hollows of different stacking aren't told apart.", "search": "The learned potential PET-MAD began 32 scans, and refined the lowest, which it also tried at 24 other places. Another learned potential climbed from 32 copies of the lowest tops. DFT tried 3 of the lowest paths, and a lower one may exist. Moves between sites and conformers are taken to be faster than the step. One calculator jumped between all these structures, which is the likely cause of any warning on its trajectory's energy.", "known_errors": ["Against 15 barriers of small molecules on Ru, Rh, Ir and NiAl, derived from measurements (three are those of functionals that match molecular beams, one of them RPBE), the mean absolute error was 0.41 eV (46% of the mean size) in rev-vdW-DF2, 0.50 (55%) in r²SCAN+rVV10, 0.35 (39%) in optB88-vdW and 0.16 (18%) in RPBE. On average rev-vdW-DF2 put the 7 from the gas 0.56 eV (77%) too low, the 5 splittings on the surface 0.29 eV (31%) too low and the 3 recombinations 0.28 eV (22%) too high. In rev-vdW-DF2, 29 differences between them of over 0.2 eV (0.87 on average) were 58% off, and 86% had the right sign. So rev-vdW-DF2 missed our pass mark (0.2 eV and 25%, with differences under 50% off and 85% right in sign). RPBE met it. Trends between faces are barely tested. No measured case had a halogen, a precursor or a large ligand, or was on Mo or a silicide.", "In all 26 whole reactions that were checked against tabulated enthalpies (of metal halides, carbonyls and RuO₄), all four methods put the way from the gaseous precursor to the film too far uphill, by a mean 1.6 to 1.9 eV a molecule (47% to 57% of the mean size). Their spread doesn't show this error, and how it's shared among the steps is unknown.", "A random 162 steps were searched again on PET-MAD alone, about three times as hard and from another seed. In rev-vdW-DF2 its top was over 0.1 eV lower (about 14% of a typical barrier) in 24, and that much higher in 11. Only 10 of the lower ones were converged saddles that lead to the products, and those were at most 0.5 eV lower.", "As a test of the program alone, VASP made r²SCAN+rVV10 single points on the same structures for 1099 steps of smaller fragments without spin. Its barriers differed from our DFT code's by a mean 0.004 eV (0.6% of their mean size), and by at most 0.03."], "outcome": "The top is a saddle that was converged on DFT's forces, with a negative curvature along its mode. DFT relaxations from its two sides gave the structures before and after it. Those could stop at 0.05 eV/Å, so either may be a shelf and no true minimum.", "top_above_the_reactants_eV": {"rev-vdW-DF2": 0.57, "r²SCAN+rVV10": 0.73, "optB88-vdW": 0.55, "RPBE": 0.52, "range": "0.21 eV, 35% of their mean size (0.18 eV without RPBE)"}, "reaction_energy_eV": {"rev-vdW-DF2": -0.24, "r²SCAN+rVV10": -0.15, "optB88-vdW": -0.26, "RPBE": -0.39, "range": "0.24 eV, 92% of their mean size (0.11 eV without RPBE)", "signs": "agree"}, "rates": {"about": "By transition-state theory, at kT/h over the highest in free energy of the top and the two sides, with no tunnelling, diffusion or count of equivalent paths. Where two fragments meet, a constant is per site, and is to be multiplied by both coverages. The adsorbate's atoms vibrate harmonically on a rigid slab, with imaginary modes and those under 50 cm⁻¹ raised to that, which understates the entropy of what is loosely bound.", "°C": [200, 300, 400], "forward": {"rev-vdW-DF2_zero_point_change_to_the_top_eV": -0.01, "rev-vdW-DF2_prefactor_over_the_top_at_300_°C_per_s": "2.7e+12", "log10_rate_constant_per_s": {"rev-vdW-DF2": [6.4, 7.4, 8.2], "r²SCAN+rVV10": [4.7, 6.1, 7.0], "optB88-vdW": [6.6, 7.7, 8.4], "RPBE": [7.0, 7.9, 8.6], "range": [2.3, 1.8, 1.6], "range_without_RPBE": [1.9, 1.6, 1.4]}}, "backward": {"rev-vdW-DF2_zero_point_change_to_the_top_eV": -0.02, "rev-vdW-DF2_prefactor_over_the_top_at_300_°C_per_s": "1.4e+12", "log10_rate_constant_per_s": {"rev-vdW-DF2": [3.8, 5.2, 6.3], "r²SCAN+rVV10": [3.0, 4.6, 5.8], "optB88-vdW": [3.7, 5.2, 6.3], "RPBE": [2.7, 4.3, 5.5], "range": [1.1, 0.9, 0.8], "range_without_RPBE": [0.8, 0.6, 0.5]}}}, "in_rev-vdW-DF2": {"apart": {"Ni(Me-amd)*": "Ni to 4 Al; N to 1 Al (×2)", "Ni*": "Ni to 4 Al", "Me-amd*": "N to 1 Al (×2)"}, "along_the_path": {"before": {"eV_against_the_top_on_the_structures_mesh": -0.11, "parting_Ni1–N6_Å": 2.16, "bonded": "Ni to 4 Al; N to 1 Al (×2)"}, "top": {"eV_against_the_top_on_the_structures_mesh": 0.0, "parting_Ni1–N6_Å": 2.96, "bonded": "Ni to 4 Al; N to 1 Al (×2)"}, "after": {"eV_against_the_top_on_the_structures_mesh": -0.75, "parting_Ni1–N6_Å": 4.26, "bonded": "Ni to 4 Al; N to 1 Al (×2)"}}, "at_the_top": {"bonds_to_the_slab_Å": {"Ni1–Al(s)": [2.3, 2.36, 2.38, 2.41], "N6–Al(s)": [2.06], "N12–Al(s)": [1.96]}, "own_bonds_Å": {"C2–N6": 1.47, "N6–C7": 1.36, "C7–C8": 1.51, "C7–N12": 1.34, "N12–C13": 1.47}, "bader_charge_e": -2.75, "bader_charges_e": {"Ni1": -1.76, "C2": 0.3, "N6": -1.31, "C7": 0.97, "C8": 0.01, "N12": -1.34, "C13": 0.31}, "work_function_eV": {"clean": 3.87, "with_it": 3.06}, "largest_move_of_a_slab_atom_Å": 0.5, "wavenumbers_cm-1": "40i 49 94 105 147 150 158 185 199 215 224 232 251 311 357 460 506 550 612 809 953 996 1018 1073 1080 1097 1107 1139 1321 1349 1366 1402 1412 1426 1430 1438 1444 1464 1477 2892 2906 2941 2946 2972 2980 2992 3030 3069", "structure_Å": "Ni1 0.00 0.00 1.40; C2 1.85 2.70 2.87; H3 1.99 3.56 3.54; H4 2.73 2.69 2.19; H5 1.89 1.77 3.45; N6 0.64 2.82 2.04; C7 -0.49 3.19 2.71; C8 -0.49 3.13 4.22; H9 0.24 2.41 4.59; H10 -0.25 4.11 4.66; H11 -1.48 2.84 4.60; N12 -1.60 3.63 2.10; C13 -2.71 4.10 2.96; H14 -2.36 4.81 3.72; H15 -3.22 3.26 3.46; H16 -3.45 4.61 2.33; Al(s) -1.57 0.98 -0.10; Al(s) 1.71 -0.90 0.05; Al(s) 0.98 1.88 0.25; Al(s) -0.89 -1.66 0.08; Al(s) -2.12 3.68 0.20"}}, "run_times": ["a search for a fragment's poses with the learned potential PET-MAD (106 atoms): 1,088 s on 16 vCPUs (Intel Xeon).", "a search for a step's saddles with the learned potential PET-MAD (106 atoms): 2,306 s on 16 vCPUs (AMD EPYC).", "rev-vdW-DF2 search for a saddle and its ends in our DFT code, with the learned potential PET-MAD choosing the steps, 2 runs (106 atoms): 580 to 1,800 s each on 16 vCPUs (AMD EPYC, Intel Xeon).", "rev-vdW-DF2 relaxation of a slab in our DFT code (90 atoms): 31 s on 16 vCPUs (AMD EPYC).", "rev-vdW-DF2 single point on a slab in our DFT code, with a search for lower electronic states, 3 runs (90 to 106 atoms): 22 to 587 s each on 16 vCPUs (AMD EPYC, Intel Xeon).", "r²SCAN+rVV10 single point on a slab in our DFT code, with a search for lower electronic states, 2 runs (90 to 106 atoms): 209 to 324 s each on 16 vCPUs (Intel Xeon).", "optB88-vdW single point on a slab in our DFT code, with a search for lower electronic states, 2 runs (90 to 106 atoms): 115 to 123 s each on 16 vCPUs (Intel Xeon).", "RPBE single point on a slab in our DFT code, with a search for lower electronic states, 2 runs (90 to 106 atoms): 72 to 205 s each on 16 vCPUs (Intel Xeon).", "searches for saddles and their ends with a learned potential, and not DFT (106 atoms): 22 s on one shared H100.", "rev-vdW-DF2 force constants of an adsorbate by finite differences in our DFT code, 3 runs (106 atoms): 446 to 1,267 s each on 16 vCPUs (AMD EPYC, Intel Xeon)."]}